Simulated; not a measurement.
{"formula": "HgSe", "space_group": "F-43m", "property": "the optical frequencies, with the atoms that move in each", "method": {"name": "lattice dynamics at Γ, starting from the crystal as relaxed in optB86b-vdW", "program": "VASP 6.6.1", "run_in": "optB86b-vdW", "as_run": ["VASP calculated the vibrations at Γ from displacements in optB86b-vdW, for the relaxed crystal."], "in_general": "The harmonic frequencies at the zone centre of the primitive cell are calculated in the ground state's own method and magnetic order, for a metal or an insulator. They leave out the longitudinal shift, anharmonicity and the rest of the zone, so they can't show that a crystal is stable. Against 15 or more crystals' measurements, r²SCAN's and HSE06's highest frequency was typically 2 or 3% off, more if soft. Our DFT code gives the force constants, or VASP the forces on displaced atoms, from which our own scripts take them. The scripts impose the crystal's symmetry and the acoustic sum rule, and find the modes."}, "notes": ["VASP calculated the vibrations at Γ from displacements in optB86b-vdW, for the relaxed crystal."], "values": {"lowest_optical_vibration_at_Γ_in_cm⁻¹": 118, "highest_vibration_at_Γ_without_the_longitudinal_shift_in_cm⁻¹": 118}, "structure": {"cell": {"a": 6.201}, "sites": [["Hg", "4a", 0, 0, 0], ["Se", "4c", 0.25, 0.25, 0.25]], "relaxed_in": "optB86b-vdW", "starting_structure": "a measured one from the Crystallography Open Database"}, "notes_on_the_results": {"notes": ["Optical vibrations at Γ in cm⁻¹: 118 (×3). Its kinetic energy is 72% Se and 28% Hg.", "Each element's frequency in cm⁻¹, if one of its atoms moved in every primitive cell, all in step, with the other atoms held, as a root mean square over sites and directions: Hg 63 and Se 100. The root mean square of all the frequencies at Γ, with the three acoustic ones as zero, is 84 cm⁻¹."]}, "run_times": {"this_calculation": ["VASP, optB86b-vdW forces in one displaced cell for Γ phonons, 2 runs (2 atoms, 15×15×15 k-mesh): 2.0 to 2.1 min each on 16 vCPUs (AMD EPYC)."]}}